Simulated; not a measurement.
{"formula": "Ag4MnSb2S6", "space_group": "P2_1/c", "property": "band gap and magnetic moments under pressure", "method": {"name": "r²SCAN, from cells of slightly less and more volume with the shape and atoms relaxed, at 0 K", "program": "dft", "known_error": "In our tests of r²SCAN on nine mostly stiff crystals without moments, the gap's dE/d ln V was on average 1.0 eV from the measured one and its dE/dP 7 meV per GPa, though a soft crystal's error per GPa can be many times that, and those tests say nothing of a magnet's slopes."}, "notes": ["The slopes leave out spin–orbit coupling, which can change them.", "The remaining notes are on the crystal's structure and ground state.", "r²SCAN can choose the wrong magnetic order, or give one to a crystal that really has none."], "caution": "The crystal's structure or ground state is in some doubt; see the notes after the results.", "values": {"gap_slope_with_pressure_meV_per_GPa": -91.3, "gap_slope_with_log_volume_eV": 3.88, "least_direct_gap_slope_with_log_volume_eV": 3.91, "log_moment_slope_with_log_volume": 0.08, "hydrostatic_bulk_modulus_GPa": 42.5}, "structure": {"cell": {"a": 6.667, "b": 8.03, "c": 12.294, "beta": 120.91}, "sites": [["Ag", "4e", 0.2491, 0.2009, 0.3198], ["Ag", "4e", 0.2595, 0.5336, 0.022], ["Mn", "2a", 0, 0, 0], ["Sb", "4e", 0.3436, 0.6548, 0.3116], ["S", "4e", 0.101, 0.592, 0.7236], ["S", "4e", 0.2591, 0.2374, 0.6039], ["S", "4e", 0.3463, 0.6747, 0.514]], "relaxed_in": "r²SCAN", "starting_structure": "a measured one from the Crystallography Open Database"}, "ground_state": {"method": "r²SCAN", "program": "dft", "energy_above_hull_meV_per_atom": 17, "band_gap_eV": 1.44, "band_gap_with_spin_orbit_eV": 1.43, "magnetic_order": "antiferromagnetic"}, "notes_on_the_results": {"notes": ["With 2% less and more volume (steps of 0.02 in ln V), and the shape and atoms relaxed, in the same magnetic order, the pressure changes by +0.89 and −0.81 GPa, which is a bulk modulus of 42.5 GPa. Each 1% of volume changes a by 0.35%, b by 0.15% and c by 0.54%, and the angles too.", "The r²SCAN gap changes by −76 meV when squeezed and by +79 meV when stretched, so dE/d ln V is 3.88 eV and dE/dP is −91.3 meV per GPa.", "The least direct gap changes by −76 meV when squeezed and by +80 meV when stretched, so its dE/d ln V is 3.91 eV and its dE/dP is −91.9 meV per GPa.", "The integral of the spin density's size, which is 0.38 μB per atom, changes by −0.16% when squeezed and by +0.15% when stretched, so d ln m/d ln V is 0.08.", "The remaining notes are on the crystal's structure and ground state.", "Without a U, the gap in r²SCAN of a compound with moments on an open d shell can be several times too narrow."]}, "run_times": {"this_property": ["r²SCAN relaxation in a fixed cell, 9 runs (26 atoms, 72 k-points, spin-polarised): from 68 s (2 steps) to 3.2 min (8 steps) on 16 vCPUs (AMD EPYC), summing to 19 min.", "r²SCAN single point with band energies, 3 runs (26 atoms, 72 k-points, spin-polarised): from 62 s (bands at 55 k-points) to 75 s (bands at 54 k-points) on 16 vCPUs (AMD EPYC), summing to 3.4 min.", "Together these used 5.9 vCPU-hours."]}}